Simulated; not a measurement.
{"material": "Fm-3m YSe(100) on P6₃/mcm Y₅Si₃(10-10)", "family": "joints between two conductors", "design": {"substrate": "Y5Si3", "film": "YSe", "fit": 1}, "method": "One abrupt interface between two stoichiometric slabs in vacuum, at 0 K, with the film strained to the substrate. Indices are on the axes of each space group's standard setting. Each crystal was relaxed beforehand in r²SCAN+rVV10 in VASP. The learned potential PET-MAD ranked its faces and endings, and with D3 chose the arrangement, and but for magnetic metals and some other magnets set the film's thinning and inner displacements and each slab's far face, which DFT holds as they are. r²SCAN+rVV10 in our DFT code (PAW, 480 eV, dipole correction) relaxed up to 6 Å on each side of the interface, and the same atoms of each slab alone, for up to three pairs of endings. The values are those of the pair with the highest work of separation less the cost of its two cuts, which is the potential's less what the bare slabs gain in DFT.", "check_against_measurements": {"summary": "The works were compared with published values for 30 pairs. The 6 pairs of solid elements, whose values rest on estimated surface energies, were 0.27 J/m² off (root mean square), but the 24 of a metal on a carbide, nitride or boride, mostly measured as liquid drops and then raised by 28% (the median by which the solid metals' calculated surface energies exceed their liquids' measured surface tensions), were 1.3 J/m² too high on average, and their differences hardly beat predicting none (1.15 against 1.26 J/m²). The work functions of 41 faces, nearly all of elements, were 0.31 eV off, and 0.11 eV too low on average. Works between other compounds, and the distance, are unchecked. About a fifth of the library was added after this comparison: most of its magnets, ordered alloys and semimetals, every crystal of over 24 atoms, and those with Pr, Nd or a noble gas.", "properties": {"work of separation": {"bar": "missed, with an error in a change of 1.18 J/m², against a bar of 0.45 and 1.44 for predicting no change", "least_change_taken_as_resolved": "1.45 J/m²"}, "contact potential": {"bar": "missed, with an error in a change of 0.41 eV, against a bar of 0.30 and 0.82 for predicting no change", "least_change_taken_as_resolved": "0.45 eV"}}}, "warnings": ["Nothing tests how far the two crystals would react in time, or whether this interface could be grown. Other faces, endings or oxygen contents can give very different values."], "substrate": {"formula": "Y5Si3", "space_group": "P6_3/mcm", "lattice_lengths_A": [8.437, 8.437, 6.378], "face": "(10-10)", "cells_in_the_ending": 1, "outer_planes_before_relaxing": "Y₂, Y₂ at 0.7 Å, Si₂ at 1.1 Å, Si₂ at 2.6 Å", "on_the_relaxed_bare_face": "each element's outermost atom lies at a depth of 0.0 Å for Y and 0.8 Å for Si", "bare_work_function_eV": 3.0}, "film": {"formula": "YSe", "space_group": "Fm-3m", "lattice_lengths_A": [5.742, 5.742, 5.742], "face": "(100)", "cells_in_the_ending": 1, "outer_planes_before_relaxing": "YSe, YSe at 2.9 Å", "on_the_relaxed_bare_face": "each element's outermost atom lies at a depth of 0.0 Å for Se and 0.4 Å for Y", "note": "The lattice lengths are the unstrained crystal's, and the bare levels the strained film's.", "bare_work_function_eV": 2.61}, "fit": "6 cells of YSe(100) on 2 of Y₅Si₃(10-10), with [011] along [1-210], in 107.6 Å² and 124 atoms; the film is strained by +4.7% and +3.9% in the plane and −1.1% along its normal", "values": {"work_of_separation_J_per_m2": 1.64, "shortest_distance_across_A": 2.81, "contact_potential_eV": -0.39}, "standard_errors": {}, "definitions": {"work_of_separation_J_per_m2": "The energy to part the interface into two relaxed slabs, with the film still strained.", "shortest_distance_across_A": "The shortest distance between an atom of the substrate and one of the film.", "contact_potential_eV": "The film's work function less the substrate's, on the bare faces that join."}, "search": ["the learned potential PET-MAD, with D3's dispersion, relaxed 30 placings of 3 pairs of endings, and has a work of separation of 1.68 J/m² for this one", "Y₅Si₃ ends, before relaxing and in one cell of its face, in Y₂, Y₂ at 0.7 Å, Si₂ at 1.1 Å, Si₂ at 2.6 Å", "YSe ends, before relaxing and in one cell of its face, in YSe, YSe at 2.9 Å"], "other_endings": ["in the same DFT with Y₅Si₃ ending in Si₂, Y₂ at 0.4 Å, Y₂ at 1.1 Å, Y₂Si₂ at 2.9 Å, which ranks 0.09 J/m² behind: contact potential −1.73 eV and work of separation 1.57 J/m², with a bare work function of 4.34 eV for Y₅Si₃ and Y–Si nearest across (its joined cell's furthest atom, of Si, moved 0.32 Å)", "in the same DFT with Y₅Si₃ ending in Y₂Si₂, Y₂ at 1.8 Å, Y₂ at 2.4 Å, Si₂ at 2.9 Å, which ranks 0.14 J/m² behind: contact potential −0.48 eV and work of separation 1.50 J/m², with a bare work function of 3.09 eV for Y₅Si₃ and Se–Y nearest across (its joined cell's furthest atom, of Si, moved 0.69 Å)"], "bonding": "shortest distance across 2.81 Å (Se–Y, the film's atom first); contacts within 1.17 times their covalent radii and 0.7 Å of both atoms' shortest: Se–Y 12.1 per nm² at 2.81–3.27 Å, Y–Si 3.7 per nm² at 3.05–3.25 Å, Y–Y 7.4 per nm² at 3.16–3.71 Å", "structure": {"cell_A": [[0.0, 8.437, 0.0], [-12.756, 0.0, 0.0], [0.0, 0.0, 40.32]], "symbols": "Y Y Si Si Y Y Y Y Si Si Si Si Y Y Y Y Y Y Si Si Y Y Y Y Si Si Si Si Y Y Y Y Y Y Si Si Y Y Y Y Si Si Si Si Y Y Y Y Y Y Si Si Y Y Y Y Si Si Si Si Y Y Y Y Y Se Y Se Y Se Y Se Y Se Y Se Y Se Y Se Y Se Y Se Y Se Y Se Y Se Y Se Y Se Y Se Y Se Y Se Y Se Y Se Y Se Y Se Y Se Y Se Y Se Y Se Y Se Y Se Y Se Y Se", "substrate_atoms": 64, "positions_from_the_learned_potential_A": [[-4.8, 2.4, 6.9], [-1.59, 6.04, 6.9], [-4.79, 5.21, 7.1], [-1.6, 3.22, 7.09], [-4.79, 7.4, 8.74], [-1.6, 1.03, 8.74], [-3.19, 4.22, 9.43], [-6.38, 4.22, 9.43], [-1.59, 6.79, 9.72], [-4.78, 1.65, 9.72], [-4.78, 5.89, 11.4], [-1.59, 2.54, 11.4], [-3.19, 8.44, 11.81], [-6.38, 8.44, 11.81], [-1.59, 5.25, 12.47], [-4.78, 3.19, 12.47], [-4.78, 6.27, 14.25], [-1.59, 2.16, 14.25], [-4.78, 0.89, 14.25], [-1.59, 7.54, 14.25], [-4.78, 3.19, 16.01], [-1.64, 5.25, 16.01], [-3.18, 0.02, 16.63], [-6.35, 0.0, 16.7], [-1.57, 2.56, 17.11], [-4.76, 5.88, 17.1], [-4.66, 1.66, 18.76], [-1.75, 6.77, 18.77], [-3.19, 4.21, 18.99], [-6.38, 4.11, 18.98], [-1.6, 1.07, 19.66], [-4.77, 7.36, 19.65], [-11.17, 2.4, 6.9], [-7.97, 6.04, 6.9], [-11.16, 5.21, 7.1], [-7.98, 3.22, 7.09], [-11.16, 7.4, 8.74], [-7.97, 1.03, 8.74], [-9.57, 4.22, 9.43], [-12.75, 4.22, 9.43], [-7.97, 6.79, 9.72], [-11.16, 1.65, 9.72], [-11.16, 5.89, 11.4], [-7.97, 2.54, 11.4], [-9.57, 8.44, 11.81], [0.0, 8.44, 11.81], [-7.97, 5.25, 12.47], [-11.16, 3.19, 12.47], [-11.16, 6.27, 14.25], [-7.97, 2.16, 14.25], [-11.16, 0.89, 14.25], [-7.97, 7.54, 14.25], [-11.16, 3.19, 16.04], [-8.0, 5.26, 16.04], [-9.56, 0.03, 16.69], [-0.01, 8.38, 16.74], [-8.02, 2.56, 17.11], [-11.04, 5.91, 17.13], [-11.25, 1.74, 18.75], [-7.94, 6.7, 18.77], [-9.57, 4.19, 19.27], [-12.75, 4.37, 18.95], [-7.83, 0.95, 19.63], [-11.09, 7.52, 19.72], [-11.72, 6.37, 33.08], [-9.59, 0.04, 33.42], [-9.59, 0.04, 30.48], [-11.72, 6.37, 30.38], [-11.72, 6.37, 27.6], [-9.59, 0.04, 27.6], [-9.57, 0.07, 24.8], [-11.65, 6.36, 24.85], [-11.98, 5.62, 22.21], [-9.44, 0.2, 21.98], [-7.47, 6.37, 33.08], [-5.34, 0.04, 33.42], [-5.34, 0.04, 30.48], [-7.46, 6.37, 30.38], [-7.46, 6.37, 27.6], [-5.34, 0.04, 27.6], [-5.41, 0.14, 24.76], [-7.46, 6.41, 24.72], [-7.72, 6.35, 21.71], [-5.91, 0.14, 21.98], [-3.21, 6.37, 33.08], [-1.09, 0.04, 33.42], [-1.08, 0.04, 30.48], [-3.21, 6.37, 30.38], [-3.21, 6.37, 27.6], [-1.09, 0.04, 27.6], [-1.03, 8.37, 24.74], [-3.25, 6.41, 24.67], [-2.47, 6.28, 21.82], [-0.4, 8.26, 21.96], [-11.72, 2.15, 33.08], [-9.59, 4.26, 33.42], [-9.59, 4.26, 30.48], [-11.72, 2.15, 30.38], [-11.72, 2.15, 27.6], [-9.59, 4.26, 27.6], [-9.58, 4.25, 24.84], [-11.74, 2.11, 24.72], [-11.46, 2.14, 21.71], [-9.62, 4.27, 22.1], [-7.47, 2.15, 33.08], [-5.34, 4.26, 33.42], [-5.34, 4.26, 30.48], [-7.46, 2.15, 30.38], [-7.46, 2.15, 27.6], [-5.34, 4.26, 27.6], [-5.33, 4.27, 24.63], [-7.51, 2.17, 24.89], [-7.38, 2.72, 22.21], [-5.12, 4.87, 21.53], [-3.21, 2.15, 33.08], [-1.09, 4.26, 33.42], [-1.08, 4.26, 30.48], [-3.21, 2.15, 30.38], [-3.21, 2.15, 27.6], [-1.09, 4.26, 27.6], [-1.14, 4.23, 24.66], [-3.21, 2.1, 24.65], [-4.02, 2.18, 21.78], [-1.37, 3.54, 21.45]], "relaxed_positions_A": [[-4.8, 2.4, 6.9], [-1.59, 6.04, 6.9], [-4.79, 5.21, 7.1], [-1.6, 3.22, 7.09], [-4.79, 7.4, 8.74], [-1.6, 1.03, 8.74], [-3.19, 4.22, 9.43], [-6.38, 4.22, 9.43], [-1.59, 6.79, 9.72], [-4.78, 1.65, 9.72], [-4.78, 5.89, 11.4], [-1.59, 2.54, 11.4], [-3.19, 8.44, 11.81], [-6.38, 8.44, 11.81], [-1.59, 5.25, 12.47], [-4.78, 3.19, 12.47], [-4.78, 6.27, 14.25], [-1.59, 2.16, 14.25], [-4.78, 0.89, 14.25], [-1.59, 7.54, 14.25], [-4.79, 3.17, 16.03], [-1.63, 5.26, 16.03], [-3.19, 0.02, 16.63], [-6.35, -0.01, 16.71], [-1.58, 2.55, 17.11], [-4.76, 5.88, 17.11], [-4.7, 1.65, 18.76], [-1.72, 6.77, 18.77], [-3.19, 4.19, 18.97], [-6.39, 4.15, 18.96], [-1.65, 1.03, 19.72], [-4.71, 7.37, 19.69], [-11.17, 2.4, 6.9], [-7.97, 6.04, 6.9], [-11.16, 5.21, 7.1], [-7.98, 3.22, 7.09], [-11.16, 7.4, 8.74], [-7.97, 1.03, 8.74], [-9.57, 4.22, 9.43], [-12.75, 4.22, 9.43], [-7.97, 6.79, 9.72], [-11.16, 1.65, 9.72], [-11.16, 5.89, 11.4], [-7.97, 2.54, 11.4], [-9.57, 8.44, 11.81], [0.0, 8.44, 11.81], [-7.97, 5.25, 12.47], [-11.16, 3.19, 12.47], [-11.16, 6.27, 14.25], [-7.97, 2.16, 14.25], [-11.16, 0.89, 14.25], [-7.97, 7.54, 14.25], [-11.13, 3.18, 16.05], [-8.02, 5.26, 16.05], [-9.56, 0.02, 16.69], [-0.01, 8.41, 16.74], [-8.03, 2.55, 17.11], [-11.06, 5.91, 17.12], [-11.21, 1.72, 18.76], [-7.96, 6.73, 18.78], [-9.58, 4.21, 19.3], [-12.75, 4.33, 18.92], [-7.84, 0.96, 19.66], [-11.1, 7.52, 19.74], [-11.73, 6.35, 33.11], [-9.6, 0.02, 33.45], [-9.59, 0.02, 30.51], [-11.72, 6.35, 30.41], [-11.72, 6.35, 27.63], [-9.6, 0.02, 27.63], [-9.56, 0.08, 24.81], [-11.65, 6.34, 24.88], [-12.0, 5.6, 22.21], [-9.44, 0.21, 22.0], [-7.47, 6.35, 33.11], [-5.35, 0.02, 33.45], [-5.34, 0.02, 30.51], [-7.47, 6.35, 30.41], [-7.47, 6.35, 27.63], [-5.35, 0.02, 27.63], [-5.4, 0.12, 24.77], [-7.48, 6.4, 24.77], [-7.68, 6.36, 21.79], [-5.94, 0.18, 21.98], [-3.22, 6.35, 33.11], [-1.09, 0.02, 33.45], [-1.09, 0.02, 30.51], [-3.22, 6.35, 30.41], [-3.22, 6.35, 27.63], [-1.09, 0.02, 27.63], [-1.06, 8.36, 24.73], [-3.26, 6.39, 24.72], [-2.49, 6.31, 21.89], [-0.33, 8.22, 21.97], [-11.73, 2.13, 33.11], [-9.6, 4.24, 33.45], [-9.59, 4.24, 30.51], [-11.72, 2.13, 30.41], [-11.72, 2.13, 27.63], [-9.6, 4.24, 27.63], [-9.58, 4.23, 24.84], [-11.73, 2.1, 24.77], [-11.48, 2.16, 21.79], [-9.61, 4.3, 22.11], [-7.47, 2.13, 33.11], [-5.35, 4.24, 33.45], [-5.34, 4.24, 30.51], [-7.47, 2.13, 30.41], [-7.47, 2.13, 27.63], [-5.35, 4.24, 27.63], [-5.35, 4.29, 24.59], [-7.49, 2.18, 24.91], [-7.37, 2.74, 22.22], [-5.12, 4.89, 21.52], [-3.22, 2.13, 33.11], [-1.09, 4.24, 33.45], [-1.09, 4.24, 30.51], [-3.22, 2.13, 30.41], [-3.22, 2.13, 27.63], [-1.09, 4.24, 27.63], [-1.13, 4.19, 24.6], [-3.21, 2.1, 24.7], [-4.02, 2.16, 21.84], [-1.37, 3.54, 21.47]], "largest_force_eV_per_A": 0.031}, "run_times": ["structure search with the learned potential PET-MAD and D3 (124 atoms): 199 s on 16 vCPUs (AMD EPYC).", "r²SCAN+rVV10 relaxation of a slab in our DFT code, 7 runs (60 to 124 atoms): 81 to 776 s each on 16 vCPUs (Intel Xeon).", "r²SCAN+rVV10 single point of a slab in our DFT code, 7 runs (60 to 124 atoms): 42 to 519 s each on 16 vCPUs (AMD EPYC, Intel Xeon)."]}